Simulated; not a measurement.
{"formula": "MoSi2", "space_group": "P6_222", "property": "lattice thermal conductivity", "of": {"temperature_K": 600}, "method": {"name": "the phonons' Boltzmann equation with three-phonon, four-phonon and isotope scattering, and wave-like tunnelling between branches, on forces from r²SCAN", "program": "The DFT code, phono3py 4.13 and FourPhonon 1.3, with our own scripts for the force constants", "known_error": "In our test of r²SCAN near 300 K on 44 crystals that are bonded in three dimensions, it lay typically 13% above single crystals' measured values and 50% above polycrystals', and one in ten was off by a factor of 2."}, "notes": ["The conductivity is a mean over directions, for the perfect lattice as it is at 0 K, whether or not that survives to this temperature.", "The force constants were fitted to the forces in 100 randomly displaced supercells, without the long-range forces of Born charges, for which the crystal's gap in r²SCAN is too narrow.", "The strongest bonds set the cubic forces' share, which says little of a loosely held atom.", "The carriers' medians are weighted by the heat that each mode carries, and that of the free path needn't be the product of the other two. These medians follow whichever modes still carry the heat, so more scattering can raise them.", "Branches are counted from the lowest at each wavevector.", "The phonons' mesh has 1,089 wavevectors, and a listed mode's share of the heat is that of all its equivalent wavevectors together. The modes nearest Γ also stand for the longer waves that the mesh misses, so their shares, and those of the lowest frequencies, depend on the mesh.", "Tunnelling between branches is in the conductivity, and is left out of the shares of the heat and of the medians. Tunnelling isn't calculated again for any figure in grains, with one isotope or without four-phonon scattering.", "The grains' walls are taken to scatter every phonon.", "Wavevectors q are in the reciprocal axes of the conventional cell.", "The remaining notes are on the crystal's structure and ground state.", "A real form can lie above another if it is made at high pressure or temperature. DFT can also misrank two forms, as r²SCAN puts rutile above anatase, and hcp Co above bcc.", "In an intermetallic compound, boride, carbide or silicide of a transition metal, the gap in r²SCAN can be too wide as well as too narrow."], "structure": {"cell": {"a": 4.584, "c": 6.576}, "sites": [["Mo", "3c", 0.5, 0, 0], ["Si", "6i", 0.1639, 0.3278, 0]], "relaxed_in": "r²SCAN", "starting_structure": "a calculated one from the Materials Project"}, "values": {"conductivity_W_per_m_K": 9.5, "conductivity_by_axis_W_per_m_K": {"a": 7.9, "b": 7.9, "c": 13}, "isotopically_pure_conductivity_W_per_m_K": 9.9, "conductivity_in_100_nm_grains_W_per_m_K": 7.2, "lattice_thermal_diffusivity_mm2_per_s": 3.2, "isochoric_heat_capacity_MJ_per_m3_K": 2.98, "heat_carriers": {"median_free_path_nm": 19, "median_speed_km_per_s": 4.4, "median_lifetime_ps": 4.3, "percent_of_heat_capacity_that_carries_half_the_heat": 1.7}, "frequency_below_which_heat_is_carried_cm-1": {"50%": 132, "90%": 291}, "percent_of_heat_by_frequency_cm-1": {"0 to 50": 14, "50 to 100": 22, "100 to 150": 22, "150 to 200": 17, "200 to 250": 12, "250 to 300": 4, "300 to 350": 6, "over 350": 4}, "percent_of_heat_by_branch": {"1": 18, "2": 21, "3": 24, "4": 6, "5": 8, "6": 3, "7 to 27": 20}, "modes_that_carry_the_most_heat": [{"branch": 3, "at": "q = (1/11, 0, 1/9)", "equivalent_wavevectors": 12, "frequency_cm-1": 77, "speed_km_per_s": 7.8, "lifetime_ps": 13, "percent_of_heat": 5.2}, {"branch": 1, "at": "q = (1/11, 0, 0)", "equivalent_wavevectors": 6, "frequency_cm-1": 38, "speed_km_per_s": 4.9, "lifetime_ps": 32, "percent_of_heat": 3.1}, {"branch": 3, "at": "q = (1/11, 0, 0)", "equivalent_wavevectors": 6, "frequency_cm-1": 62, "speed_km_per_s": 7.9, "lifetime_ps": 12, "percent_of_heat": 3.0}, {"branch": 2, "at": "q = (1/11, 0, 1/9)", "equivalent_wavevectors": 12, "frequency_cm-1": 49, "speed_km_per_s": 5.1, "lifetime_ps": 14, "percent_of_heat": 2.4}, {"branch": 3, "at": "q = (1/11, 0, 2/9)", "equivalent_wavevectors": 12, "frequency_cm-1": 108, "speed_km_per_s": 7.5, "lifetime_ps": 7.2, "percent_of_heat": 2.1}, {"branch": 1, "at": "q = (1/11, 0, 1/9)", "equivalent_wavevectors": 12, "frequency_cm-1": 47, "speed_km_per_s": 4.8, "lifetime_ps": 13, "percent_of_heat": 2.0}, {"branch": 2, "at": "q = (1/11, 0, 0)", "equivalent_wavevectors": 6, "frequency_cm-1": 41, "speed_km_per_s": 5.2, "lifetime_ps": 17, "percent_of_heat": 1.9}, {"branch": 3, "at": "q = (1/11, 1/11, 1/9)", "equivalent_wavevectors": 12, "frequency_cm-1": 114, "speed_km_per_s": 7.3, "lifetime_ps": 5.4, "percent_of_heat": 1.6}], "heat_capacity_weighted_anharmonic_linewidth_percent_of_frequency": 1.0, "cubic_forces_at_classical_thermal_displacements_percent_of_harmonic": 16, "four_phonon_percent_of_heat_carrying_phonons_scattering": 7, "tunnelling_percent_of_conductivity": 4}, "ground_state": {"method": "r²SCAN", "program": "dft", "energy_above_hull_meV_per_atom": 30, "magnetic_order": "none"}, "notes_on_the_results": {"notes": ["The conductivity would be 8% higher without four-phonon scattering, and 1% lower in the relaxation-time approximation.", "Our own correction for the longest sound waves, which phono3py's mesh samples poorly, gives 9% of the conductivity.", "A separate calculation of its harmonic spectrum, by frozen waves, found no imaginary mode at its own wavevectors.", "The remaining notes are on the crystal's structure and ground state.", "The crystal lies 30 meV per atom above another structure of this formula, a measured one (COD 1010282) in space group I4/mmm."]}, "run_times": {"this_property": ["Drawing of randomly displaced supercells: 1 s on 4 vCPUs (AMD EPYC).", "r²SCAN single point, 100 runs: from 6 s (27 atoms, 54 k-points) to 38 s (45 atoms, 96 k-points) on 16 vCPUs (AMD EPYC), summing to 27 min.", "r²SCAN single point, 4 runs (27 atoms, 3×3×3 k-mesh): 15 to 17 s each on 4 vCPUs (AMD EPYC), summing to 63 s.", "phono3py and FourPhonon, phonon Boltzmann transport with three-phonon scattering and randomly sampled four-phonon processes, after a fit of force constants to given forces (9 atoms, 1,089 three-phonon q-points): 1.9 min on 16 vCPUs (AMD EPYC).", "Together these used 7.9 vCPU-hours."]}}